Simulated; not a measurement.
{"formula": "Au2In2SeS3", "space_group": "C2", "property": "band gap", "method": {"name": "HSE06, without phonons or spin–orbit coupling, but for the values that name the coupling", "program": "dft", "known_error": "In our tests on 150 semiconductors to which it gave 1 to 4 eV, HSE06 missed the measured gap by 0.3 eV on average, and was up to about 1 eV too narrow in ionic ones."}, "notes": ["HSE06's band edges were sought on its k-mesh, at points where the ground state's bands lie at or near their edges, and where its own levels pointed to a narrower gap. So a place that symmetry doesn't fix is usually taken from those bands, and is only rough.", "The change that spin–orbit coupling makes to the gap is from HSE06 made self-consistent with it.", "In our tests on 16 gaps under 4 eV, HSE06 with the coupling was 0.2 eV narrower than measured on average, and it can be 1 eV narrower in an ionic crystal.", "Coordinates of k are in the reciprocal axes of the conventional cell."], "caution": "The crystal's structure or ground state is in some doubt; see the notes after the results.", "structure": {"cell": {"a": 12.484, "b": 5.946, "c": 5.849, "beta": 114.72}, "sites": [["Au", "4c", 0.1312, 0, 0.9059], ["In", "4c", 0.1256, 0.3712, 0.3599], ["Se", "2a", 0, 0.6356, 0], ["S", "2b", 0, 0.1223, 0.5], ["S", "4c", 0.2278, 0.6382, 0.7169]], "relaxed_in": "r²SCAN+rVV10", "starting_structure": "a calculated one from the Open Quantum Materials Database"}, "values": {"band_gap_eV": 1.67, "gap_type": "indirect", "valence_top_at": "near k = (0.22, 0.38, −0.33)", "conduction_bottom_at": "Γ", "least_direct_gap_eV": 1.73, "least_direct_gap_at": "Γ", "band_gap_with_spin_orbit_eV": 1.58, "least_direct_gap_with_spin_orbit_eV": 1.71}, "ground_state": {"method": "r²SCAN+rVV10", "program": "dft", "energy_above_hull_meV_per_atom": 128, "band_gap_eV": 1.16, "band_gap_with_spin_orbit_eV": 1.09, "magnetic_order": "none"}, "notes_on_the_results": {"notes": ["The remaining notes are on the crystal's structure and ground state.", "The crystal's relaxation moved far from the starting structure.", "Started from a learned potential's guess instead, DFT relaxes the crystal into another form, with space group C2 and 24.43 Å³ per atom, which is 34 meV per atom lower, and which the energy above the hull doesn't count."]}, "run_times": {"this_property": ["HSE06 single point with band energies, 2 runs (8 atoms): 11 s (24 k-points, bands at 1 k-point) and 25 s (75 k-points, bands at 8 k-points) on 16 vCPUs (AMD EPYC).", "HSE06+SOC single point with band energies (8 atoms, 24 k-points, bands at 1 k-point): 65 s on 16 vCPUs (AMD EPYC).", "Together these used 27 vCPU-minutes."]}}